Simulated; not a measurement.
{"series": "A free film of polar orthorhombic (Pca2₁) HfO2 with (010) faces, at its crystal's own lattice, bare", "what_changes": "the thickness", "about": "These values are gathered from the members' own records, and the series may have further members that aren't given here. A pair of members is compared in the methods that have both. The methods disagree on it if two put it in opposite orders, each by more than any stated margin, and it's otherwise too close to tell if one is within that margin. Signs are counted likewise. A percentage is null where the mean size is within the margin. Agreement between methods doesn't show that they're right.", "quantities": [{"quantity": "the mean surface energy of its two faces, in J/m²", "methods_and_checks": ["Single points, in VASP unless another code is named, on r²SCAN+rVV10 structures that the learned potential PET-MAD searched, at 0 K with static nuclei. One-shot HSE06 is HSE06's energy and levels on r²SCAN+rVV10's orbitals, without self-consistency. r²SCAN+rVV10's bare surface energies, as means over Wulff shapes, against 17 measured on oxides, nearly all by calorimetry on powders: 28% off on average (our mark is 25%), and 7 are too large in size; the changes between them are 79% off (mark 50%), and 37 of 49 go the right way. This missed our marks. The measurements disagree too: monoclinic ZrO2 has 3.45 J/m² by its heat of solution (Radha et al., 2009), and 1.93 by that of adsorbing water (Drazin and Castro, 2015). r²SCAN+rVV10's shifts of the outer atoms, against 18 from diffraction on TiO2, Al2O3, MgO and ZnO: 64% off on average (our mark is 40%), and 12 are too large in size; 16 of 18 have the right sign. This missed our marks. A search with twice the effort, from another seed, found a lower form, by over 0.02 J/m², in 0 of 40 bare films that keep their phase. The largest gain was 0.00 J/m², or 0% of their mean surface energy. The records give the forms so found, but a film with no such start may have missed as much."], "members": [{"member": "2 layers", "note": "A film that we count as having left this phase is 0.49 J/m² lower in r²SCAN+rVV10. Any faces with which it leaves its phase are passed over, so its faces needn't be those that it has at other thicknesses. It's so thin that its middle lacks one of the crystal's sorts of anion, so our marks don't show whether it keeps the crystal's polarisation, and no shift is given.", "r²SCAN+rVV10": 2.192, "r²SCAN": 1.955, "PBEsol": 1.793, "LDA": 2.008, "one-shot HSE06": 1.799, "HSE06": 1.793}, {"member": "3 layers", "note": "A film that we count as having left this phase is 0.81 J/m² lower in r²SCAN+rVV10. Any faces with which it leaves its phase are passed over, so its faces needn't be those that it has at other thicknesses. Its cut leaves two unlike faces.", "r²SCAN+rVV10": 2.65, "r²SCAN": 2.389, "PBEsol": 2.225, "LDA": 2.471, "one-shot HSE06": 2.223, "HSE06": 2.214}, {"member": "4 layers", "note": "A film that we count as having left this phase is 0.41 J/m² lower in r²SCAN+rVV10. Any faces with which it leaves its phase are passed over, so its faces needn't be those that it has at other thicknesses.", "r²SCAN+rVV10": 2.313, "r²SCAN": 2.065, "PBEsol": 1.901, "LDA": 2.117, "one-shot HSE06": 1.917, "HSE06": 1.911}, {"member": "5 layers", "note": "A film that we count as having left this phase is 0.50 J/m² lower in r²SCAN+rVV10. Any faces with which it leaves its phase are passed over, so its faces needn't be those that it has at other thicknesses. Its cut leaves two unlike faces.", "r²SCAN+rVV10": 2.403, "r²SCAN": 2.125, "PBEsol": 2.001, "LDA": 2.28, "one-shot HSE06": 1.97, "HSE06": 1.963}, {"member": "6 layers", "note": "A film that we count as having left this phase is 0.44 J/m² lower in r²SCAN+rVV10. Any faces with which it leaves its phase are passed over, so its faces needn't be those that it has at other thicknesses.", "r²SCAN+rVV10": 2.33, "r²SCAN": 2.08, "PBEsol": 1.915, "LDA": 2.131, "one-shot HSE06": 1.934, "HSE06": 1.928}, {"member": "7 layers", "note": "Its cut leaves two unlike faces.", "r²SCAN+rVV10": 2.378, "r²SCAN": 2.092, "PBEsol": 1.973, "LDA": 2.259, "one-shot HSE06": 1.927, "HSE06": 1.921}, {"member": "8 layers", "note": "A film that we count as having left this phase is 0.14 J/m² lower in r²SCAN+rVV10. Any faces with which it leaves its phase are passed over, so its faces needn't be those that it has at other thicknesses.", "r²SCAN+rVV10": 2.33, "r²SCAN": 2.079, "PBEsol": 1.915, "LDA": 2.132, "one-shot HSE06": 1.933, "HSE06": 1.927}, {"member": "12 layers", "note": "A film that we count as having left this phase is 0.16 J/m² lower in r²SCAN+rVV10. Any faces with which it leaves its phase are passed over, so its faces needn't be those that it has at other thicknesses.", "r²SCAN+rVV10": 2.33, "r²SCAN": 2.079, "PBEsol": 1.915, "LDA": 2.131, "one-shot HSE06": 1.932}], "agreement": {"margin": 0.02, "all methods": {"on_each_member's_sign": {"agree": 8, "disagree": 0}, "on_each_pair's_order": {"agree": 18, "disagree": 0, "too_close_to_tell": 10}}, "r²SCAN against r²SCAN+rVV10": {"on_each_member's_sign": {"agree": 8, "disagree": 0}, "on_each_pair's_order": {"agree": 19, "disagree": 0, "too_close_to_tell": 9}, "mean_difference": -0.258, "mean_absolute_difference_as_percent_of_the_mean_size": 10.9, "mean_absolute_difference_in_changes_between_members_as_percent_of_their_mean_size": 13.8}, "PBEsol against r²SCAN+rVV10": {"on_each_member's_sign": {"agree": 8, "disagree": 0}, "on_each_pair's_order": {"agree": 22, "disagree": 0, "too_close_to_tell": 6}, "mean_difference": -0.411, "mean_absolute_difference_as_percent_of_the_mean_size": 17.4, "mean_absolute_difference_in_changes_between_members_as_percent_of_their_mean_size": 7.4}, "LDA against r²SCAN+rVV10": {"on_each_member's_sign": {"agree": 8, "disagree": 0}, "on_each_pair's_order": {"agree": 22, "disagree": 0, "too_close_to_tell": 6}, "mean_difference": -0.175, "mean_absolute_difference_as_percent_of_the_mean_size": 7.4, "mean_absolute_difference_in_changes_between_members_as_percent_of_their_mean_size": 26.6}, "one-shot HSE06 against r²SCAN+rVV10": {"on_each_member's_sign": {"agree": 8, "disagree": 0}, "on_each_pair's_order": {"agree": 18, "disagree": 0, "too_close_to_tell": 10}, "mean_difference": -0.411, "mean_absolute_difference_as_percent_of_the_mean_size": 17.4, "mean_absolute_difference_in_changes_between_members_as_percent_of_their_mean_size": 18.0}, "HSE06 against r²SCAN+rVV10": {"on_each_member's_sign": {"agree": 7, "disagree": 0}, "on_each_pair's_order": {"agree": 15, "disagree": 0, "too_close_to_tell": 6}, "mean_difference": -0.42, "mean_absolute_difference_as_percent_of_the_mean_size": 17.7, "mean_absolute_difference_in_changes_between_members_as_percent_of_their_mean_size": 17.7}}}, {"quantity": "the film's energy over the compound's usual crystal, in meV per cation", "methods_and_checks": ["Single points, in VASP unless another code is named, on r²SCAN+rVV10 structures that the learned potential PET-MAD searched, at 0 K with static nuclei. One-shot HSE06 is HSE06's energy and levels on r²SCAN+rVV10's orbitals, without self-consistency. r²SCAN+rVV10's bare surface energies, as means over Wulff shapes, against 17 measured on oxides, nearly all by calorimetry on powders: 28% off on average (our mark is 25%), and 7 are too large in size; the changes between them are 79% off (mark 50%), and 37 of 49 go the right way. This missed our marks. The measurements disagree too: monoclinic ZrO2 has 3.45 J/m² by its heat of solution (Radha et al., 2009), and 1.93 by that of adsorbing water (Drazin and Castro, 2015). r²SCAN+rVV10's shifts of the outer atoms, against 18 from diffraction on TiO2, Al2O3, MgO and ZnO: 64% off on average (our mark is 40%), and 12 are too large in size; 16 of 18 have the right sign. This missed our marks. A search with twice the effort, from another seed, found a lower form, by over 0.02 J/m², in 0 of 40 bare films that keep their phase. The largest gain was 0.00 J/m², or 0% of their mean surface energy. The records give the forms so found, but a film with no such start may have missed as much."], "members": [{"member": "2 layers", "note": "A film that we count as having left this phase is 0.49 J/m² lower in r²SCAN+rVV10. Any faces with which it leaves its phase are passed over, so its faces needn't be those that it has at other thicknesses. It's so thin that its middle lacks one of the crystal's sorts of anion, so our marks don't show whether it keeps the crystal's polarisation, and no shift is given.", "r²SCAN+rVV10": 1845.1, "r²SCAN": 1667.8, "PBEsol": 1533.0, "LDA": 1697.9, "one-shot HSE06": 1549.8, "HSE06": 1545.4}, {"member": "3 layers", "note": "A film that we count as having left this phase is 0.81 J/m² lower in r²SCAN+rVV10. Any faces with which it leaves its phase are passed over, so its faces needn't be those that it has at other thicknesses. Its cut leaves two unlike faces.", "r²SCAN+rVV10": 1496.1, "r²SCAN": 1370.2, "PBEsol": 1278.3, "LDA": 1401.7, "one-shot HSE06": 1289.0, "HSE06": 1284.7}, {"member": "4 layers", "note": "A film that we count as having left this phase is 0.41 J/m² lower in r²SCAN+rVV10. Any faces with which it leaves its phase are passed over, so its faces needn't be those that it has at other thicknesses.", "r²SCAN+rVV10": 994.7, "r²SCAN": 909.8, "PBEsol": 840.7, "LDA": 918.0, "one-shot HSE06": 859.4, "HSE06": 857.5}, {"member": "5 layers", "note": "A film that we count as having left this phase is 0.50 J/m² lower in r²SCAN+rVV10. Any faces with which it leaves its phase are passed over, so its faces needn't be those that it has at other thicknesses. Its cut leaves two unlike faces.", "r²SCAN+rVV10": 834.4, "r²SCAN": 760.0, "PBEsol": 717.4, "LDA": 797.8, "one-shot HSE06": 719.2, "HSE06": 717.6}, {"member": "6 layers", "note": "A film that we count as having left this phase is 0.44 J/m² lower in r²SCAN+rVV10. Any faces with which it leaves its phase are passed over, so its faces needn't be those that it has at other thicknesses.", "r²SCAN+rVV10": 682.7, "r²SCAN": 631.3, "PBEsol": 584.5, "LDA": 632.1, "one-shot HSE06": 601.4, "HSE06": 600.4}, {"member": "7 layers", "note": "Its cut leaves two unlike faces.", "r²SCAN+rVV10": 602.9, "r²SCAN": 552.7, "PBEsol": 523.0, "LDA": 578.7, "one-shot HSE06": 524.1, "HSE06": 523.2}, {"member": "8 layers", "note": "A film that we count as having left this phase is 0.14 J/m² lower in r²SCAN+rVV10. Any faces with which it leaves its phase are passed over, so its faces needn't be those that it has at other thicknesses.", "r²SCAN+rVV10": 523.3, "r²SCAN": 488.7, "PBEsol": 453.4, "LDA": 486.4, "one-shot HSE06": 468.9, "HSE06": 468.2}, {"member": "12 layers", "note": "A film that we count as having left this phase is 0.16 J/m² lower in r²SCAN+rVV10. Any faces with which it leaves its phase are passed over, so its faces needn't be those that it has at other thicknesses.", "r²SCAN+rVV10": 363.8, "r²SCAN": 346.3, "PBEsol": 322.1, "LDA": 340.3, "one-shot HSE06": 336.4}], "agreement": {"margin": 3.0, "all methods": {"on_each_member's_sign": {"agree": 8, "disagree": 0}, "on_each_pair's_order": {"agree": 28, "disagree": 0}}, "r²SCAN against r²SCAN+rVV10": {"on_each_member's_sign": {"agree": 8, "disagree": 0}, "on_each_pair's_order": {"agree": 28, "disagree": 0}, "mean_difference": -77.0, "mean_absolute_difference_as_percent_of_the_mean_size": 8.4, "mean_absolute_difference_in_changes_between_members_as_percent_of_their_mean_size": 10.3}, "PBEsol against r²SCAN+rVV10": {"on_each_member's_sign": {"agree": 8, "disagree": 0}, "on_each_pair's_order": {"agree": 28, "disagree": 0}, "mean_difference": -136.0, "mean_absolute_difference_as_percent_of_the_mean_size": 14.9, "mean_absolute_difference_in_changes_between_members_as_percent_of_their_mean_size": 17.4}, "LDA against r²SCAN+rVV10": {"on_each_member's_sign": {"agree": 8, "disagree": 0}, "on_each_pair's_order": {"agree": 28, "disagree": 0}, "mean_difference": -61.3, "mean_absolute_difference_as_percent_of_the_mean_size": 6.7, "mean_absolute_difference_in_changes_between_members_as_percent_of_their_mean_size": 8.2}, "one-shot HSE06 against r²SCAN+rVV10": {"on_each_member's_sign": {"agree": 8, "disagree": 0}, "on_each_pair's_order": {"agree": 28, "disagree": 0}, "mean_difference": -124.0, "mean_absolute_difference_as_percent_of_the_mean_size": 13.5, "mean_absolute_difference_in_changes_between_members_as_percent_of_their_mean_size": 17.2}, "HSE06 against r²SCAN+rVV10": {"on_each_member's_sign": {"agree": 7, "disagree": 0}, "on_each_pair's_order": {"agree": 21, "disagree": 0}, "mean_difference": -140.0, "mean_absolute_difference_as_percent_of_the_mean_size": 14.1, "mean_absolute_difference_in_changes_between_members_as_percent_of_their_mean_size": 17.4}}}, {"quantity": "the film's gap, in eV", "methods_and_checks": ["Single points, in VASP unless another code is named, on r²SCAN+rVV10 structures that the learned potential PET-MAD searched, at 0 K with static nuclei. One-shot HSE06 is HSE06's energy and levels on r²SCAN+rVV10's orbitals, without self-consistency. The crystals' ionisation energies in HSE06, one-shot or self-consistent, against 9 from photoemission on oxides and GaN: 7% off on average (our mark is 10%), and 3 are too large in size; the changes between them are 71% off (mark 50%), and 24 of 27 go the right way. This missed our marks. A search with twice the effort, from another seed, found a lower form, by over 0.02 J/m², in 0 of 40 bare films that keep their phase. The largest gain was 0.00 J/m², or 0% of their mean surface energy. The records give the forms so found, but a film with no such start may have missed as much. One-shot gaps are wider than self-consistent ones by 10% in TiO2, 32% in CeO2, and within 5% of them in our other compounds that had both."], "members": [{"member": "2 layers", "note": "A film that we count as having left this phase is 0.49 J/m² lower in r²SCAN+rVV10. Any faces with which it leaves its phase are passed over, so its faces needn't be those that it has at other thicknesses. It's so thin that its middle lacks one of the crystal's sorts of anion, so our marks don't show whether it keeps the crystal's polarisation, and no shift is given.", "r²SCAN+rVV10": 4.02, "one-shot HSE06": 5.17, "HSE06": 5.07}, {"member": "3 layers", "note": "A film that we count as having left this phase is 0.81 J/m² lower in r²SCAN+rVV10. Any faces with which it leaves its phase are passed over, so its faces needn't be those that it has at other thicknesses. Its cut leaves two unlike faces.", "r²SCAN+rVV10": 3.83, "one-shot HSE06": 4.92, "HSE06": 4.82}, {"member": "4 layers", "note": "A film that we count as having left this phase is 0.41 J/m² lower in r²SCAN+rVV10. Any faces with which it leaves its phase are passed over, so its faces needn't be those that it has at other thicknesses.", "r²SCAN+rVV10": 4.31, "one-shot HSE06": 5.49, "HSE06": 5.39}, {"member": "5 layers", "note": "A film that we count as having left this phase is 0.50 J/m² lower in r²SCAN+rVV10. Any faces with which it leaves its phase are passed over, so its faces needn't be those that it has at other thicknesses. Its cut leaves two unlike faces.", "r²SCAN+rVV10": 4.05, "one-shot HSE06": 5.26, "HSE06": 5.15}, {"member": "6 layers", "note": "A film that we count as having left this phase is 0.44 J/m² lower in r²SCAN+rVV10. Any faces with which it leaves its phase are passed over, so its faces needn't be those that it has at other thicknesses.", "r²SCAN+rVV10": 4.32, "one-shot HSE06": 5.51, "HSE06": 5.4}, {"member": "7 layers", "note": "Its cut leaves two unlike faces.", "r²SCAN+rVV10": 4.09, "one-shot HSE06": 5.31, "HSE06": 5.17}, {"member": "8 layers", "note": "A film that we count as having left this phase is 0.14 J/m² lower in r²SCAN+rVV10. Any faces with which it leaves its phase are passed over, so its faces needn't be those that it has at other thicknesses.", "r²SCAN+rVV10": 4.31, "one-shot HSE06": 5.49, "HSE06": 5.39}, {"member": "12 layers", "note": "A film that we count as having left this phase is 0.16 J/m² lower in r²SCAN+rVV10. Any faces with which it leaves its phase are passed over, so its faces needn't be those that it has at other thicknesses.", "r²SCAN+rVV10": 4.33, "one-shot HSE06": 5.51}], "agreement": {"margin": 0.05, "all methods": {"on_each_member's_sign": {"agree": 8, "disagree": 0}, "on_each_pair's_order": {"agree": 20, "disagree": 0, "too_close_to_tell": 8}}, "one-shot HSE06 against r²SCAN+rVV10": {"on_each_member's_sign": {"agree": 8, "disagree": 0}, "on_each_pair's_order": {"agree": 20, "disagree": 0, "too_close_to_tell": 8}, "mean_difference": 1.18, "mean_absolute_difference_as_percent_of_the_mean_size": 28.3, "mean_absolute_difference_in_changes_between_members_as_percent_of_their_mean_size": 20.7}, "HSE06 against r²SCAN+rVV10": {"on_each_member's_sign": {"agree": 7, "disagree": 0}, "on_each_pair's_order": {"agree": 16, "disagree": 0, "too_close_to_tell": 5}, "mean_difference": 1.07, "mean_absolute_difference_as_percent_of_the_mean_size": 25.8, "mean_absolute_difference_in_changes_between_members_as_percent_of_their_mean_size": 16.9}}}, {"quantity": "the crystal's ionisation energy through the film's faces, as their mean, in eV", "methods_and_checks": ["Single points, in VASP unless another code is named, on r²SCAN+rVV10 structures that the learned potential PET-MAD searched, at 0 K with static nuclei. One-shot HSE06 is HSE06's energy and levels on r²SCAN+rVV10's orbitals, without self-consistency. The crystals' ionisation energies in HSE06, one-shot or self-consistent, against 9 from photoemission on oxides and GaN: 7% off on average (our mark is 10%), and 3 are too large in size; the changes between them are 71% off (mark 50%), and 24 of 27 go the right way. This missed our marks. A search with twice the effort, from another seed, found a lower form, by over 0.02 J/m², in 0 of 40 bare films that keep their phase. The largest gain was 0.00 J/m², or 0% of their mean surface energy. The records give the forms so found, but a film with no such start may have missed as much. One-shot gaps are wider than self-consistent ones by 10% in TiO2, 32% in CeO2, and within 5% of them in our other compounds that had both."], "members": [{"member": "2 layers", "note": "A film that we count as having left this phase is 0.49 J/m² lower in r²SCAN+rVV10. Any faces with which it leaves its phase are passed over, so its faces needn't be those that it has at other thicknesses. It's so thin that its middle lacks one of the crystal's sorts of anion, so our marks don't show whether it keeps the crystal's polarisation, and no shift is given.", "r²SCAN+rVV10": 7.51, "one-shot HSE06": 8.27, "HSE06": 8.28}, {"member": "3 layers", "note": "A film that we count as having left this phase is 0.81 J/m² lower in r²SCAN+rVV10. Any faces with which it leaves its phase are passed over, so its faces needn't be those that it has at other thicknesses. Its cut leaves two unlike faces.", "r²SCAN+rVV10": 7.85, "one-shot HSE06": 8.6, "HSE06": 8.6}, {"member": "4 layers", "note": "A film that we count as having left this phase is 0.41 J/m² lower in r²SCAN+rVV10. Any faces with which it leaves its phase are passed over, so its faces needn't be those that it has at other thicknesses.", "r²SCAN+rVV10": 7.85, "one-shot HSE06": 8.6, "HSE06": 8.6}, {"member": "5 layers", "note": "A film that we count as having left this phase is 0.50 J/m² lower in r²SCAN+rVV10. Any faces with which it leaves its phase are passed over, so its faces needn't be those that it has at other thicknesses. Its cut leaves two unlike faces.", "r²SCAN+rVV10": 7.8, "one-shot HSE06": 8.56, "HSE06": 8.56}, {"member": "6 layers", "note": "A film that we count as having left this phase is 0.44 J/m² lower in r²SCAN+rVV10. Any faces with which it leaves its phase are passed over, so its faces needn't be those that it has at other thicknesses.", "r²SCAN+rVV10": 7.85, "one-shot HSE06": 8.61, "HSE06": 8.6}, {"member": "7 layers", "note": "Its cut leaves two unlike faces.", "r²SCAN+rVV10": 7.85, "one-shot HSE06": 8.6, "HSE06": 8.6}, {"member": "8 layers", "note": "A film that we count as having left this phase is 0.14 J/m² lower in r²SCAN+rVV10. Any faces with which it leaves its phase are passed over, so its faces needn't be those that it has at other thicknesses.", "r²SCAN+rVV10": 7.82, "one-shot HSE06": 8.58, "HSE06": 8.57}, {"member": "12 layers", "note": "A film that we count as having left this phase is 0.16 J/m² lower in r²SCAN+rVV10. Any faces with which it leaves its phase are passed over, so its faces needn't be those that it has at other thicknesses.", "r²SCAN+rVV10": 7.75, "one-shot HSE06": 8.5}], "agreement": {"margin": 0.05, "all methods": {"on_each_member's_sign": {"agree": 8, "disagree": 0}, "on_each_pair's_order": {"agree": 12, "disagree": 0, "too_close_to_tell": 16}}, "one-shot HSE06 against r²SCAN+rVV10": {"on_each_member's_sign": {"agree": 8, "disagree": 0}, "on_each_pair's_order": {"agree": 12, "disagree": 0, "too_close_to_tell": 16}, "mean_difference": 0.755, "mean_absolute_difference_as_percent_of_the_mean_size": 9.7, "mean_absolute_difference_in_changes_between_members_as_percent_of_their_mean_size": 5.2}, "HSE06 against r²SCAN+rVV10": {"on_each_member's_sign": {"agree": 7, "disagree": 0}, "on_each_pair's_order": {"agree": 6, "disagree": 0, "too_close_to_tell": 15}, "mean_difference": 0.754, "mean_absolute_difference_as_percent_of_the_mean_size": 9.7, "mean_absolute_difference_in_changes_between_members_as_percent_of_their_mean_size": 7.0}}}, {"quantity": "the mean surface stress, in N/m", "methods_and_checks": ["Single points, in VASP unless another code is named, on r²SCAN+rVV10 structures that the learned potential PET-MAD searched, at 0 K with static nuclei. One-shot HSE06 is HSE06's energy and levels on r²SCAN+rVV10's orbitals, without self-consistency. It hasn't been checked against measurements. A search with twice the effort, from another seed, found a lower form, by over 0.02 J/m², in 0 of 40 bare films that keep their phase. The largest gain was 0.00 J/m², or 0% of their mean surface energy. The records give the forms so found, but a film with no such start may have missed as much."], "members": [{"member": "2 layers", "note": "A film that we count as having left this phase is 0.49 J/m² lower in r²SCAN+rVV10. Any faces with which it leaves its phase are passed over, so its faces needn't be those that it has at other thicknesses. It's so thin that its middle lacks one of the crystal's sorts of anion, so our marks don't show whether it keeps the crystal's polarisation, and no shift is given.", "r²SCAN+rVV10": -1.68}, {"member": "3 layers", "note": "A film that we count as having left this phase is 0.81 J/m² lower in r²SCAN+rVV10. Any faces with which it leaves its phase are passed over, so its faces needn't be those that it has at other thicknesses. Its cut leaves two unlike faces.", "r²SCAN+rVV10": -0.86}, {"member": "4 layers", "note": "A film that we count as having left this phase is 0.41 J/m² lower in r²SCAN+rVV10. Any faces with which it leaves its phase are passed over, so its faces needn't be those that it has at other thicknesses.", "r²SCAN+rVV10": -0.68}, {"member": "5 layers", "note": "A film that we count as having left this phase is 0.50 J/m² lower in r²SCAN+rVV10. Any faces with which it leaves its phase are passed over, so its faces needn't be those that it has at other thicknesses. Its cut leaves two unlike faces.", "r²SCAN+rVV10": 2.21}, {"member": "6 layers", "note": "A film that we count as having left this phase is 0.44 J/m² lower in r²SCAN+rVV10. Any faces with which it leaves its phase are passed over, so its faces needn't be those that it has at other thicknesses.", "r²SCAN+rVV10": -0.54}, {"member": "7 layers", "note": "Its cut leaves two unlike faces.", "r²SCAN+rVV10": 1.86}, {"member": "8 layers", "note": "A film that we count as having left this phase is 0.14 J/m² lower in r²SCAN+rVV10. Any faces with which it leaves its phase are passed over, so its faces needn't be those that it has at other thicknesses.", "r²SCAN+rVV10": -0.51}, {"member": "12 layers", "note": "A film that we count as having left this phase is 0.16 J/m² lower in r²SCAN+rVV10. Any faces with which it leaves its phase are passed over, so its faces needn't be those that it has at other thicknesses.", "r²SCAN+rVV10": -0.49}]}, {"quantity": "the polar shift in the film's middle, as a percentage of the crystal's", "methods_and_checks": ["Single points, in VASP unless another code is named, on r²SCAN+rVV10 structures that the learned potential PET-MAD searched, at 0 K with static nuclei. One-shot HSE06 is HSE06's energy and levels on r²SCAN+rVV10's orbitals, without self-consistency. It hasn't been checked against measurements. A search with twice the effort, from another seed, found a lower form, by over 0.02 J/m², in 0 of 40 bare films that keep their phase. The largest gain was 0.00 J/m², or 0% of their mean surface energy. The records give the forms so found, but a film with no such start may have missed as much."], "members": [{"member": "2 layers", "note": "A film that we count as having left this phase is 0.49 J/m² lower in r²SCAN+rVV10. Any faces with which it leaves its phase are passed over, so its faces needn't be those that it has at other thicknesses. It's so thin that its middle lacks one of the crystal's sorts of anion, so our marks don't show whether it keeps the crystal's polarisation, and no shift is given."}, {"member": "3 layers", "note": "A film that we count as having left this phase is 0.81 J/m² lower in r²SCAN+rVV10. Any faces with which it leaves its phase are passed over, so its faces needn't be those that it has at other thicknesses. Its cut leaves two unlike faces.", "r²SCAN+rVV10": 101.0}, {"member": "4 layers", "note": "A film that we count as having left this phase is 0.41 J/m² lower in r²SCAN+rVV10. Any faces with which it leaves its phase are passed over, so its faces needn't be those that it has at other thicknesses.", "r²SCAN+rVV10": 108.0}, {"member": "5 layers", "note": "A film that we count as having left this phase is 0.50 J/m² lower in r²SCAN+rVV10. Any faces with which it leaves its phase are passed over, so its faces needn't be those that it has at other thicknesses. Its cut leaves two unlike faces.", "r²SCAN+rVV10": 72.0}, {"member": "6 layers", "note": "A film that we count as having left this phase is 0.44 J/m² lower in r²SCAN+rVV10. Any faces with which it leaves its phase are passed over, so its faces needn't be those that it has at other thicknesses.", "r²SCAN+rVV10": 103.0}, {"member": "7 layers", "note": "Its cut leaves two unlike faces.", "r²SCAN+rVV10": 87.0}, {"member": "8 layers", "note": "A film that we count as having left this phase is 0.14 J/m² lower in r²SCAN+rVV10. Any faces with which it leaves its phase are passed over, so its faces needn't be those that it has at other thicknesses.", "r²SCAN+rVV10": 102.0}, {"member": "12 layers", "note": "A film that we count as having left this phase is 0.16 J/m² lower in r²SCAN+rVV10. Any faces with which it leaves its phase are passed over, so its faces needn't be those that it has at other thicknesses.", "r²SCAN+rVV10": 100.0}]}]}